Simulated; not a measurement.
{"formula": "Hf2Zr3Cu3", "space_group": "Immm", "property": "electric field gradients and quadrupole couplings", "method": {"name": "r²SCAN", "program": "dft", "known_error": "In our tests on 74 crystals, none a known magnet or with a U, 83 quadrupole couplings lay typically 10% from the measured ones, but small ones can be far off, and in four salts with nearly degenerate d orbitals Fe's Mössbauer splittings were mostly 1.6 to 3 times too large."}, "notes": ["The gradients are for atoms at rest. Vzz is the tensor's principal value of largest size. A coupling is the size of eQVzz/h, for the isotope's tabulated quadrupole moment Q (Stone, IAEA, INDC(NDS)-0833, 2021). A site's number counts its element's sites in the structure's order.", "Spin–orbit coupling is left out, which can move the gradients at and beside Hf. In our tests it moved some heavy elements' by next to nothing, and Bi's in Bi₂Se₃ by over half.", "The gradients are those of the magnetic state, whose order, uneven filling of the orbitals or slight distortion can give a site a gradient or an asymmetry that the structure's symmetry forbids. Where it makes a site's atoms differ, the largest is given. An NQR line leaves out the hyperfine field of that order, which would split it."], "caution": "Some of these results are doubtful; see the notes after them.", "structure": {"cell": {"a": 3.222, "b": 4.807, "c": 19.235}, "sites": [["Hf", "4i", 0, 0, 0.2297], ["Zr", "2a", 0, 0, 0], ["Zr", "4j", 0.5, 0, 0.3787], ["Cu", "2c", 0.5, 0.5, 0], ["Cu", "4j", 0.5, 0, 0.1153]], "relaxed_in": "r²SCAN", "starting_structure": "a calculated one from the Alexandria database"}, "values": {"sites": {"Hf": {"Vzz_1e21_V_per_m2": 14.1, "asymmetry": 0.18, "isotope": "177Hf", "quadrupole_coupling_size_MHz": 1149, "highest_NQR_line_MHz": 245}, "Zr1": {"Vzz_1e21_V_per_m2": -0.68, "asymmetry": 0.94, "isotope": "91Zr", "quadrupole_coupling_size_MHz": 2.91, "highest_NQR_line_MHz": 0.778}, "Zr2": {"Vzz_1e21_V_per_m2": -2.9, "asymmetry": 0.75, "isotope": "91Zr", "quadrupole_coupling_size_MHz": 12.3, "highest_NQR_line_MHz": 3.4}, "Cu1": {"Vzz_1e21_V_per_m2": -1.9, "asymmetry": 0.11, "Vzz_axis": "along b", "isotope": "63Cu", "quadrupole_coupling_size_MHz": 10.1, "highest_NQR_line_MHz": 5.06}, "Cu2": {"Vzz_1e21_V_per_m2": 1.36, "asymmetry": 0.32, "Vzz_axis": "along c", "isotope": "63Cu", "quadrupole_coupling_size_MHz": 7.25, "highest_NQR_line_MHz": 3.69}}}, "ground_state": {"method": "r²SCAN", "program": "dft", "energy_above_hull_meV_per_atom": 88, "magnetic_order": "ferromagnetic", "kind_of_order_is_decided_in_this_method": false}, "notes_on_the_results": {"notes": ["By Löwdin's projections, Cu1's d orbitals hold 9.66 electrons, and dxy + dx²−y² − (dxz + dyz)/2 − dz² is 0.00, with z along the axis of Vzz; Cu2's d orbitals hold 9.65 electrons, and dxy + dx²−y² − (dxz + dyz)/2 − dz² is +0.01, with z along the axis of Vzz. These counts move charge from anions to cations, so they compare only between sites with like neighbours, and to about 0.03 electron. A positive imbalance makes Vzz more positive, but uneven p orbitals, which aren't counted, often outweigh it.", "At Hf, Zr1 and Zr2, a coarser mesh of k-points may change the gradient by up to a quarter, or by 0.04 × 10²¹ V/m² where it is small.", "Where the asymmetry is near 1, Vzz's sign and axis say little.", "The remaining notes are on the crystal's structure and ground state.", "The magnetic order is undecided, since the lowest states are too close to rank with confidence. DFT often gives a metal weak moments that the real one lacks, so this one's may not be real."]}, "run_times": {"this_property": ["r²SCAN single point with electric field gradients, 2 runs (8 atoms, spin-polarised): 89 s (1,280 k-points) and 5.4 min (2,592 k-points) on 16 vCPUs (Intel Xeon).", "r²SCAN single point (8 atoms, 640 k-points, spin-polarised): 2.1 min on 16 vCPUs (Intel Xeon).", "Together these used 2.4 vCPU-hours."]}}